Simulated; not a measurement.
{"formula": "PbCl2", "space_group": "Pnma", "property": "relaxed structure and ground state", "method": {"name": "MS2", "program": "VASP 6.6.1", "in_general": "The crystal is relaxed with density functional theory in VASP, a plane-wave PAW code, using MS2, a meta-GGA functional, with spin. DFT starts from a learned potential's guess (PET-MAD or PET-OMat) where that lies near the starting structure, and from the starting structure too where the guess goes far. A few collinear magnetic orders are tried wherever a moment survives, and the relaxation keeps the starting symmetry unless such an order lowers it. All this is at 0 K, for perfectly ordered crystals, without zero-point energy, spin–orbit coupling, a Hubbard U or long-range dispersion forces. VASP gives the energies, forces and stresses, and our own optimiser moves the atoms and the cell, with the stress corrected for the finite cutoff. In our tests, runs on one structure settled in states up to 0.17 eV per atom apart, and volumes were up to 8% too small.", "caveats": ["Spin–orbit coupling, which is left out, may narrow this gap. In our tests on 186 insulators with lead, pooled over methods from PBE and r²SCAN to hybrids and G₀W₀, it took 0.3 eV off the gap in the median, and up to 1.4."]}, "values": {"volume_Å3_per_atom": 26.41, "density_g_per_cm3": 5.83, "formation_energy_eV_per_atom": -1.189, "band_gap_eV": 4.1, "least_direct_gap_eV": 4.25, "magnetic_order": "none"}, "structure": {"cell": {"a": 7.636, "b": 4.526, "c": 9.171}, "sites": [["Pb", "4c", 0.2362, 0.25, 0.0892], ["Cl", "4c", 0.0149, 0.25, 0.8433], ["Cl", "4c", 0.1418, 0.25, 0.4204]], "relaxed_in": "MS2", "starting_structure": "a measured one from the Crystallography Open Database", "before_relaxation": {"space_group": "Pnma", "cell": {"a": 7.608, "b": 4.525, "c": 9.03}, "sites": [["Pb", "4c", 0.2383, 0.25, 0.0956], ["Cl", "4c", 0.0232, 0.25, 0.837], ["Cl", "4c", 0.139, 0.25, 0.4258]]}}, "measured": ["Measured at an unlisted temperature: a = 7.608 Å, b = 4.525 Å and c = 9.030 Å (Wyckoff, Crystal Structures, volume 1, 1963; COD 9009195). The relaxed volume is 2.0% larger. In the measured cell, the relaxed fractional coordinates put every atom within 0.09 Å of its measured place."], "notes_on_the_results": {"notes": ["Relaxed PbCl₂: space group Pnma, 12 atoms in the primitive cell, 26.41 Å³ per atom, 5.83 g/cm³", "Neighbours: Pb has 7 Cl at 2.82 to 3.12 Å. Cl1 has 3 Pb (1 at 2.82 and 2 at 3.03 Å). Cl2 has 4 Pb (2 at 2.90, 1 at 3.10 and 1 at 3.12 Å).", "Formation energy: −1.189 eV per atom, from fcc Pb (space group Fm-3m) and Cl₂ molecules.", "Magnetism: no moments survive from a start with parallel spins.", "Band gap (MS2): 4.10 eV, indirect, from a point near k = (0, 0.45, 0) to a point near k = (0.39, 0, 0.39). The least direct gap is 4.25 eV, at a point near k = (0.42, 0, 0.33). Spin–orbit coupling, which is left out, may narrow this gap. In our tests on 186 insulators with lead, pooled over methods from PBE and r²SCAN to hybrids and G₀W₀, it took 0.3 eV off the gap in the median, and up to 1.4. Here k is in the reciprocal axes of the conventional cell."]}, "run_times": {"this_calculation": ["VASP, MS2 single point (12 atoms, 16 k-points, spin-polarised, light settings): 3.5 min on 4 vCPUs (Intel Xeon).", "The learned potential PET-OMat, finite-difference Hessian to precondition DFT's relaxation, 2 runs (12 atoms): 8 to 9 s each on 4 vCPUs.", "VASP, MS2 relaxation (12 atoms, 16 k-points, 4 steps): 6.4 min on 4 vCPUs (AMD EPYC).", "VASP, MS2 relaxation (12 atoms, 60 k-points, 3 steps): 3.5 min on 16 vCPUs (AMD EPYC).", "VASP, MS2 single point with band energies (12 atoms, 45 k-points, bands at 194 k-points): 12 min on 16 vCPUs (AMD EPYC).", "Together these used 4.9 vCPU-hours."]}}